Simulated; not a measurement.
{"formula": "Sr3(SH)4S", "space_group": "P-3m1", "property": "spin–orbit splittings at the band edges", "method": {"name": "r²SCAN with spin–orbit coupling", "program": "dft", "known_error": "In our tests on 11 semiconductors with no atom heavier than tellurium, r²SCAN's split-off energies were typically 5% under the measured ones (in Carrier and Wei, arXiv:cond-mat/0403409), while its gaps are usually too narrow, and its spin splittings have had only one test against measurement (Sakano et al., arXiv:1205.3005)."}, "notes": ["The bands, and so the gap, were made self-consistent with spin–orbit coupling, with no atom moved.", "The crystal has an inversion, which with time reversal keeps every level twofold, so no band's spins are split.", "The remaining notes are on the crystal's structure and ground state.", "The gap in r²SCAN+rVV10 is typically 20 to 30% too narrow, by our tests."], "values": {"r²SCAN_gap_without_the_coupling_eV": 3.49, "r²SCAN_gap_with_the_coupling_eV": 3.46, "valence_top_at": "Γ", "conduction_bottom_at": "M", "valence_spin_splitting_meV": 0, "valence_spin_splitting_coefficient_α_eV_Å": 0, "conduction_spin_splitting_meV": 0, "conduction_spin_splitting_coefficient_α_eV_Å": 0}, "structure": {"cell": {"a": 4.486, "c": 15.626}, "sites": [["Sr", "1a", 0, 0, 0], ["Sr", "2d", "1/3", "2/3", 0.3918], ["H", "2d", "1/3", "2/3", 0.1777], ["H", "2d", "1/3", "2/3", 0.7865], ["S", "1b", 0, 0, 0.5], ["S", "2d", "1/3", "2/3", 0.0919], ["S", "2d", "1/3", "2/3", 0.7006]], "relaxed_in": "r²SCAN+rVV10", "starting_structure": "a calculated one, made by putting other elements into a structure from the Materials Project or the Crystallography Open Database and relaxing it with the learned potential PET-OMat"}, "ground_state": {"method": "r²SCAN+rVV10", "program": "dft", "energy_above_hull_meV_per_atom": 57, "magnetic_order": "none"}, "notes_on_the_results": {"notes": ["Without the coupling, neither edge is a threefold level that lies clear of the other bands, so no split-off energy is given."]}, "run_times": {"this_property": ["r²SCAN single point, 2 runs (12 atoms): 7 s (36 k-points) and 21 s (225 k-points) on 4 vCPUs (Intel Xeon).", "r²SCAN single point with band energies, 2 runs (12 atoms, 36 k-points): 16 s (bands at 31 k-points) and 26 s (bands at 51 k-points) on 4 vCPUs (Intel Xeon).", "r²SCAN+SOC single point with band energies (12 atoms, 36 k-points, with a search for the band edges over many further k-points): 7 s on 16 vCPUs (Intel Xeon).", "Together these used 6.5 vCPU-minutes."]}}